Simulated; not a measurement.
{"formula": "K2(NO2)(NO3)", "space_group": "P1", "property": "effective masses", "method": {"name": "r²SCAN without spin–orbit coupling or phonons, as the bare bands' conductivity masses, averaged over each edge's carriers at 300 K", "program": "The DFT code and BoltzTraP2 26.3.1"}, "notes": ["A carrier's mass is the harmonic mean over directions.", "The distance to the next band is the least at one k-point, among the states within 0.1 eV of the edge.", "Values are capped at 50 mₑ. A heavier mass is only rough, and the interpolation's noise can make it far too light.", "Coordinates of k are in the reciprocal axes of the conventional cell.", "The remaining notes are on the crystal's structure and ground state.", "The gap in r²SCAN is typically 20 to 30% too narrow, by our tests."], "caution": "Some of these results are doubtful; see the notes after them.", "values": {"electron_mass_mₑ": 7.1, "electron_masses_by_direction_mₑ": {"normal to the bc plane": 4.3, "at 18° from c": 6.2, "at 18° from the normal to the ac plane": 36}, "electron_density_of_states_mass_mₑ": 11, "effective_density_of_conduction_states_at_300_K_per_cm3": 9.1e+20, "conduction_bottom_at": "near k = (−0.51, 0.26, 0.09)", "distance_to_the_next_conduction_band_eV": 0.31, "hole_mass_mₑ": 10, "hole_masses_by_direction_mₑ": {"at 8° from [110]": 3.7, "at 16° from [1−10]": 42, "normal to the ab plane": "over 50"}, "hole_density_of_states_mass_mₑ": 22, "effective_density_of_valence_states_at_300_K_per_cm3": 2.5e+21, "valence_top_at": "zone-boundary point k = (0, 0.5, −0.5)", "distance_to_the_next_valence_band_eV": 0.97}, "structure": {"cell": {"a": 4.494, "b": 5.19, "c": 6.708, "alpha": 89.55, "beta": 106.12, "gamma": 94.23}, "sites": [["K", "1a", 0, 0, 0], ["K", "1a", 0.1632, 0.5308, 0.5158], ["N", "1a", 0.5041, 0.4641, 0.0081], ["N", "1a", 0.581, 0.0433, 0.5329], ["O", "1a", 0.3149, 0.041, 0.4076], ["O", "1a", 0.429, 0.6841, 0.9404], ["O", "1a", 0.7025, 0.248, 0.6289], ["O", "1a", 0.7199, 0.8408, 0.566], ["O", "1a", 0.7752, 0.457, 0.1243]], "relaxed_in": "r²SCAN", "starting_structure": "a calculated one from the Alexandria database"}, "ground_state": {"method": "r²SCAN", "program": "dft", "energy_above_hull_meV_per_atom": 17, "magnetic_order": "none"}, "notes_on_the_results": {"notes": ["Holes, whose edge lies at the zone-boundary point k = (0, 0.5, −0.5): 3.74 mₑ at 8° from [110], 41.8 at 16° from [1−10] and 1100 normal to the ab plane, with a harmonic mean of 10.3. Their density-of-states mass, with all bands and valleys, is 21.6 mₑ. At the edge's own wavevector, the next band lies 1.17 eV lower. Among the states within 0.1 eV of the edge, that vertical distance falls to about 0.97 eV.", "HSE06 puts the conduction bottom near k = (0.44, 0.17, 0.17), so the electrons' masses may differ from these."], "on_the_method": {"known_error": "We have no test on bands as narrow as its electrons' and holes', whose masses depend strongly on the functional, and whose real carriers often hop as small polarons."}}, "run_times": {"this_property": ["r²SCAN single point with band energies, 4 runs (9 atoms, 72 k-points): from 5 s (bands at 310 k-points) to 7 s (bands at 320 k-points) on 16 vCPUs, summing to 23 s.", "r²SCAN single point with band energies (9 atoms, 72 k-points, bands at 2 k-points): 12 s on 4 vCPUs (Intel Xeon).", "BoltzTraP2, band interpolation and Boltzmann transport (9 atoms, 3 bands, 460 irreducible k-points): 3 s on 4 vCPUs (AMD EPYC).", "Together these used 7.1 vCPU-minutes."]}}